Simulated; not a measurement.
{"formula": "Mg3Rh3CuGa2", "space_group": "P-62m", "property": "relaxed structure and formation energy", "method": {"name": "r²SCAN", "program": "dft", "known_error": "On alloys and other crystals with few anions or none in our tests, it missed measured formation enthalpies by 0.05 eV per atom and volumes by 1.5% on average. Its competing phases and elements may have used any of our builds. Put on one zero, their energies agreed within 0.13 meV per atom in nine of ten, but about one magnetic run in fifty ended in another state."}, "notes": ["A learned potential took the relaxation's first steps, and DFT finished it. No distortion of lower symmetry was looked for, except any that an order of spins or orbitals brings, so the crystal may be unstable against one.", "The hull is built from a list of measured and predicted phases of these elements, in the same method. Most of those were relaxed by a learned potential and then loosely by DFT, which in a few left the potential's cell as it was.", "In our tests the cohesive energies of 22 transition metals missed by 0.4 eV per atom on average, and a compound carries its elements' errors in proportion.", "The states at the Fermi level are averaged over about 0.1 eV.", "The formation energy is relative to hcp Mg, fcc Rh, fcc Cu and α-Ga.", "Our list of phases has no other structure of this formula, so none was compared."], "values": {"formation_energy_eV_per_atom": -0.463, "energy_above_hull_meV_per_atom": 109, "cohesive_energy_eV_per_atom": 3.91, "band_gap_eV": 0.0, "states_at_fermi_level_per_eV_per_atom": 0.3, "unenhanced_sommerfeld_coefficient_mJ_per_K2_per_mol_of_atoms": 0.7, "density_g_per_cm3": 7.43, "volume_Å3_per_atom": 14.52, "magnetic_order": "none", "dimensions_of_bonding": 3, "is_polar": false, "nearest_neighbours_Å": {"Mg–Cu": 2.49, "Mg–Ga": 2.61, "Rh–Ga": 2.67}, "neighbours": {"Mg": "2 Cu at 2.49 Å, 2 Ga at 2.61 Å, 6 Rh (2 at 2.83 and 4 at 2.87 Å) and 2 Mg at 2.91 Å [anticuboctahedron]", "Rh": "4 Ga at 2.67 Å, 1 Cu at 2.76 Å, 6 Mg (2 at 2.83 and 4 at 2.87 Å) and 2 Rh at 2.91 Å", "Cu": "6 Mg at 2.49 Å, 3 Rh at 2.76 Å and 2 Cu at 2.91 Å", "Ga": "3 Mg at 2.61 Å, 6 Rh at 2.67 Å and 2 Ga at 2.91 Å"}, "lowest_mixture_of_other_formulas": [{"formula": "Mg3Rh2Ga", "space_group": "Fd-3m", "share_of_atoms": 0.333, "formation_energy_eV_per_atom": -0.551, "structure_is_by_analogy": true}, {"formula": "Mg2Cu3Ga", "space_group": "P6_3/mmc", "share_of_atoms": 0.222, "formation_energy_eV_per_atom": -0.238, "structure_is_from": "Alexandria"}, {"formula": "MgRh3Ga2", "space_group": "P-3m1", "share_of_atoms": 0.222, "formation_energy_eV_per_atom": -0.778, "structure_is_by_analogy": true}, {"formula": "MgRh2Ga", "space_group": "Fm-3m", "share_of_atoms": 0.222, "formation_energy_eV_per_atom": -0.731, "structure_is_from": "the Materials Project"}], "energy_above_that_mixture_meV_per_atom": 109}, "structure": {"cell": {"a": 7.202, "c": 2.909}, "sites": [["Mg", "3f", 0.28, 0, 0], ["Rh", "3g", 0.617, 0, 0.5], ["Cu", "1b", 0, 0, 0.5], ["Ga", "2c", "1/3", "2/3", 0]], "relaxed_in": "r²SCAN", "before_relaxation": {"source": "a calculated one from the Alexandria database", "space_group": "P-62m", "cell": {"a": 7.292, "c": 2.933}, "sites": [["Mg", "3f", 0.2809, 0, 0], ["Rh", "3g", 0.6177, 0, 0.5], ["Cu", "1b", 0, 0, 0.5], ["Ga", "2c", "1/3", "2/3", 0]]}}, "notes_on_the_results": {"notes": ["No lower state came from starting with parallel spins.", "Its electrons could fill whole bands, but these overlap the next by at least 1.97 eV."]}, "run_times": {"relaxation_and_ground_state": ["The learned potential PET-MAD, first guess at the structure, which DFT may not use (9 atoms): 16 s on 4 vCPUs (AMD EPYC).", "r²SCAN single point, 5 runs (9 atoms): from 22 s (128 k-points, spin-polarised) to 51 s (833 k-points) on 4 vCPUs (Intel Xeon), summing to 2.7 min.", "r²SCAN relaxation (9 atoms, 351 k-points, 6 steps): 37 s on 4 vCPUs (Intel Xeon).", "r²SCAN single point with band energies (9 atoms, 504 k-points, bands at 164 k-points): 14 s on 16 vCPUs (Intel Xeon).", "Together these used 18 vCPU-minutes."]}}